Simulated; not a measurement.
{"series": "Loss of NMe2 from M(NMe2)3(OtBu) as a radical, in the gas", "what_changes": "the central atom, M", "about": "These values are gathered from the members' own records, and the series may have further members that aren't given here. A pair of members is compared in the methods that have both. The methods disagree on it if two put it in opposite orders, each by more than any stated margin, and it's otherwise too close to tell if one is within that margin. Signs are counted likewise. A percentage is null where the mean size is within the margin. Agreement between methods doesn't show that they're right.", "quantities": [{"quantity": "the reaction's enthalpy at 298 K, in kJ/mol", "methods_and_checks": [{"for": ["Ti(NMe2)3(OtBu)", "Zr(NMe2)3(OtBu)", "Hf(NMe2)3(OtBu)"], "about": "Single points, in Gaussian bases, on PBE0-D3(BJ) structures, with shared vibrational and spin–orbit terms. CCSD(T) is in a triple-zeta basis, with MP2's correction to quadruple zeta. A member may never have been made. The check that follows covers only the members that are marked as within it. On 30 measured transition metals' bond enthalpies (nearly all to F, Cl or methyl, and none of them to Zr or Hf), ωB97M-V is off by a mean of 18 kJ/mol (4.8%), and passes the marks that were set beforehand."}, {"for": ["Si(NMe2)3(OtBu)"], "about": "Single points, in Gaussian bases, on PBE0-D3(BJ) structures, with shared vibrational and spin–orbit terms. CCSD(T) is in a triple-zeta basis, with MP2's correction to quadruple zeta. A member may never have been made. The check that follows covers only the members that are marked as within it. On 36 measured main-group bond enthalpies (nearly all to H, halogens or alkyls, and none of them to Ga or In), ωB97M-V is off by a mean of 10 kJ/mol (3.1%), and passes the marks that were set beforehand."}], "members": [{"member": "Ti(NMe2)3(OtBu)", "note": "ωB97M-V's reaction energy is 32 kJ/mol below CCSD(T)'s 351 (both electronic), so the main value is unsure.", "ωB97M-V": 308.3, "PBE0-D3(BJ)": 308.4, "r²SCAN-D4": 318.4, "ωB97M(2)": 333.1, "CCSD(T)": 340.5}, {"member": "Zr(NMe2)3(OtBu)", "ωB97M-V": 366.8, "PBE0-D3(BJ)": 350.7, "r²SCAN-D4": 340.5, "ωB97M(2)": 369.5, "CCSD(T)": 369.8}, {"member": "Hf(NMe2)3(OtBu)", "ωB97M-V": 391.3, "PBE0-D3(BJ)": 372.1, "r²SCAN-D4": 362.6, "ωB97M(2)": 394.8}, {"member": "Si(NMe2)3(OtBu)", "ωB97M-V": 426.5, "PBE0-D3(BJ)": 393.2, "r²SCAN-D4": 375.5, "ωB97M(2)": 422.8, "CCSD(T)": 420.4}], "agreement": {"margin": 4.0, "all methods": {"on_each_member's_sign": {"agree": 4, "disagree": 0}, "on_each_pair's_order": {"agree": 6, "disagree": 0}}, "PBE0-D3(BJ) against ωB97M-V": {"on_each_member's_sign": {"agree": 4, "disagree": 0}, "on_each_pair's_order": {"agree": 6, "disagree": 0}, "mean_difference": -17.1, "mean_absolute_difference_as_percent_of_the_mean_size": 4.6, "mean_absolute_difference_in_changes_between_members_as_percent_of_their_mean_size": 27.2}, "r²SCAN-D4 against ωB97M-V": {"on_each_member's_sign": {"agree": 4, "disagree": 0}, "on_each_pair's_order": {"agree": 6, "disagree": 0}, "mean_difference": -24.0, "mean_absolute_difference_as_percent_of_the_mean_size": 7.8, "mean_absolute_difference_in_changes_between_members_as_percent_of_their_mean_size": 49.0}, "ωB97M(2) against ωB97M-V": {"on_each_member's_sign": {"agree": 4, "disagree": 0}, "on_each_pair's_order": {"agree": 6, "disagree": 0}, "mean_difference": 6.83, "mean_absolute_difference_as_percent_of_the_mean_size": 2.3, "mean_absolute_difference_in_changes_between_members_as_percent_of_their_mean_size": 22.8}, "CCSD(T) against ωB97M-V": {"on_each_member's_sign": {"agree": 3, "disagree": 0}, "on_each_pair's_order": {"agree": 3, "disagree": 0}, "mean_difference": 9.7, "mean_absolute_difference_as_percent_of_the_mean_size": 3.7, "mean_absolute_difference_in_changes_between_members_as_percent_of_their_mean_size": 32.4}}}, {"quantity": "the length of the bond that breaks, in Å", "methods_and_checks": ["Relaxed in PBE0-D3(BJ), in the DFT code. On 33 measured gas-phase bond lengths, PBE0-D3(BJ) is off by a mean of 0.009 Å (0.5%), and passes the marks that were set beforehand."], "members": [{"member": "Ti(NMe2)3(OtBu)", "PBE0-D3(BJ)": 1.899}, {"member": "Zr(NMe2)3(OtBu)", "PBE0-D3(BJ)": 2.047}, {"member": "Hf(NMe2)3(OtBu)", "PBE0-D3(BJ)": 2.035}, {"member": "Si(NMe2)3(OtBu)", "PBE0-D3(BJ)": 1.719}]}]}